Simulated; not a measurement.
{"formula": "PuH2CP2O6", "space_group": "C2/m", "property": "refractive index and optical absorption", "method": {"name": "r²SCAN by independent particles, moved to HSE06's gap, without excitons, local fields, phonons or spin–orbit coupling", "program": "dft", "known_error": "We have no test on magnets, and in our tests on 54 other crystals with direct gaps over 1.2 eV, it missed the refractive index measured below the gap by 3% on average."}, "notes": ["Spin–orbit coupling, which is left out, splits a partly filled f shell, and may change the gap and this spectrum markedly.", "The onsets share the error of HSE06's gap. We have no test on such magnets, and in our tests on four magnetic dioxides of actinides HSE06 missed the measured gap by 0.3 eV on average.", "The remaining notes are on the crystal's structure and ground state.", "A partly filled 5f shell has several states in r²SCAN, and a calculation can end in one that is up to 0.1 eV per atom above the lowest, with another gap and another ranking of the magnetic orders.", "r²SCAN puts the filled 5f levels of plutonium too high and the empty ones too low, so the real gap may be much wider than r²SCAN's, as it was by 1.5 to 2 eV in our tests of three dioxides.", "r²SCAN can choose the wrong magnetic order, or give one to a crystal that really has none."], "caution": "The crystal's structure or ground state is in some doubt; see the notes after the results.", "values": {"refractive_index_at_long_wavelengths": 1.82, "electronic_permittivity": 3.31, "refractive_index_at_589_nm": 1.86, "refractive_index_at_589_nm_by_polarisation": {"at 20° from a": 1.81, "at 4° from b": 1.87, "at 44° from c": 1.91}, "birefringence_at_long_wavelengths": 0.09, "birefringence_at_589_nm": 0.107, "abbe_number": 22, "onset_of_direct_absorption_at_1_per_μm_eV": 3.21, "onset_above_band_gap_eV": 0.14, "onset_of_direct_absorption_at_10_per_μm_eV": 4.49, "direct_absorption_at_589_nm_per_μm": 0, "efficiency_of_an_ideal_solar_cell_0.5_μm_thick_by_direct_absorption_percent": 2.8}, "structure": {"cell": {"a": 8.258, "b": 13.754, "c": 5.399, "beta": 113.79}, "sites": [["Pu", "4g", 0, 0.2305, 0], ["H", "4i", 0.0942, 0, 0.7581], ["H", "4i", 0.3181, 0, 0.9844], ["C", "4i", 0.2296, 0, 0.7691], ["P", "8j", 0.2429, 0.3846, 0.3641], ["O", "8j", 0.0482, 0.3602, 0.2862], ["O", "8j", 0.1434, 0.12, 0.3329], ["O", "8j", 0.2015, 0.1922, 0.7982]], "relaxed_in": "r²SCAN", "starting_structure": "a calculated one from the Materials Project"}, "ground_state": {"method": "r²SCAN", "program": "dft", "energy_above_hull_meV_per_atom": 67, "magnetic_order": "ferromagnetic", "kind_of_order_is_decided_in_this_method": false}, "notes_on_the_results": {"notes": ["Every transition is moved up by 1.60 eV, which makes the least direct gap 3.13 eV, as in HSE06. The band gap in HSE06 is 3.07 eV, and without phonons nothing is absorbed between the two.", "The transition across r²SCAN's least direct gap, at Γ, is forbidden or nearly so: its Kane energy 2|p|²/m is under 0.01 eV. No transition at that point up to 3.0 eV higher has a mean Kane energy of 1 eV.", "Some polarisation reaches 1 per μm at 3.16 eV, and at 3.46 eV all of them do, a spread of 0.30 eV. The first polarisation lies nearly perpendicular to the bc plane and the last at 20° from b, 76° apart.", "Up to 10 eV, the mean ε₂, smoothed, has a peak of 1.3 at 5.4 eV.", "Sunlight (AM1.5G) offers 1.5 mA/cm² above the band gap of 3.07 eV, of which a film 500 nm thick on a mirror, with no reflection at its front, absorbs 1.1 by direct transitions. With only the radiative loss of a perfect absorber with that gap, a film's efficiency would be 2.8%. That is as uncertain as the absorption near the edge.", "The shift exceeds the gap that it corrects, so the strength of the absorption near the edge is uncertain. Where that absorption is strong, the index is uncertain too, even at long wavelengths. In a magnet one shift for all transitions is crude, and those within an ion's own shell, which colour many such crystals, are missing. Its magnetic order, with its orbitals, has less symmetry than the given structure, and so adds to any difference between polarisations. Domains, or warmth, would average that part out. Local fields, which are strong in a molecule or a molecular ion, would lower the index most along its bonds, and can halve the birefringence, though they hardly changed a carbonate's. With Pu, spin–orbit coupling could lower the edge by anything from almost nothing to about 1.2 eV, depending on which states form it. If p, d or f levels of Pu form a band edge, spin–orbit coupling mixes them, which can brighten a weak or forbidden transition, though not one that parity forbids, and can shrink the spread between polarisations. r²SCAN misplaces the f levels of Pu, so the transitions from or to them are unreliable.", "The remaining notes are on the crystal's structure and ground state.", "The ground state's moments on plutonium are the spins alone, without the orbital moments that spin–orbit coupling brings. The real moments on plutonium, and their order, may be quite different, or they may vanish.", "The magnetic order is undecided, since the lowest states are too close to rank with confidence.", "The gap depends on the order: in r²SCAN and on the same k-points, another state, with opposed spins and no net moment, has a gap that is 0.13 eV wider.", "A distortion to a lower symmetry strains the crystal by up to 1.0% and shifts atoms by up to 0.06 Å, which is averaged out in the structure that is given."]}, "run_times": {"this_property": ["HSE06 single point with band energies, 2 runs (24 atoms, 36 k-points, bands at 6 k-points, spin-polarised): 10 to 12 min each on 16 vCPUs (AMD EPYC).", "PBEsol+U single point, 2 runs (24 atoms, 12 k-points, spin-polarised): 13 to 27 s each on 4 vCPUs (AMD EPYC).", "PBEsol+U search for the lowest filling of the orbitals (24 atoms, 12 k-points, spin-polarised, light settings): 52 s on 4 vCPUs (AMD EPYC).", "r²SCAN single point with independent-particle optics, 2 runs (24 atoms, 175 k-points, spin-polarised): 2.4 min (1 k-point for the optics, 57 empty bands) and 15 min (89 empty bands) on 16 vCPUs (AMD EPYC).", "Together these used 11 vCPU-hours."]}}